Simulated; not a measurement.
{"formula": "FeRhIrGa", "space_group": "F-43m", "property": "Mössbauer parameters", "of": {"nucleus": "193Ir"}, "method": {"name": "r²SCAN", "program": "dft", "known_error": "In our tests its isomer shifts missed 7 measured ones by 0.12 mm/s on average, of a range of 2.5, but none was in an alloy."}, "notes": ["The parameters are for atoms at rest. They are calculated with harder PAW data than usual. Velocities are for the γ ray of 73 keV.", "The hyperfine field rests on the calculated magnetic order, leaves out its orbital and dipolar parts, which can be as large, and isn't given as a value. It has hardly been tested at this nucleus, and may be several times off.", "The isomer shift is against Ir metal, from the density at the nucleus by a straight line that is fitted to the measured shifts of 7 sites. So few sites make the known error itself unsure, and five of them are complex ions, which we calculated in salts of our own choice.", "The values leave out spin–orbit coupling.", "The remaining notes are on the crystal's structure and ground state.", "r²SCAN puts the magnetic metals Cr, Fe and Co too low in energy beside many of their compounds, so one that has been made can seem unstable, most of all where that element is among its competing phases.", "r²SCAN can give a metal moments that are too large, or that the real one lacks, and can choose the wrong order."], "values": {"sites": {"Ir": {"isomer_shift_mm_per_s": -0.49, "quadrupole_splitting_mm_per_s": 0, "contact_hyperfine_field_T": null}}}, "structure": {"cell": {"a": 6.009}, "sites": [["Fe", "4a", 0, 0, 0], ["Rh", "4c", 0.25, 0.25, 0.25], ["Ir", "4d", 0.75, 0.75, 0.75], ["Ga", "4b", 0.5, 0.5, 0.5]], "relaxed_in": "r²SCAN", "starting_structure": "a calculated one from the Alexandria database"}, "ground_state": {"method": "r²SCAN", "program": "dft", "energy_above_hull_meV_per_atom": 1, "magnetic_order": "ferromagnetic"}, "notes_on_the_results": {"notes": ["At Ir the calculation gives a contact hyperfine field of −83.9 T, counted as positive along the crystal's net spin moment.", "By Löwdin's projections, Ir's d orbitals hold 8.15 electrons. These counts move charge from anions to cations, so they compare only between sites with like neighbours, and to about 0.03 electron."]}, "run_times": {"this_property": ["r²SCAN single point with electric field gradients (4 atoms, 26×26×26 k-mesh, spin-polarised, 800 eV cutoff): 90 s on 16 vCPUs (AMD EPYC).", "r²SCAN single point with electric field gradients (4 atoms, 19×19×19 k-mesh, spin-polarised, 800 eV cutoff): 2.7 min on 4 vCPUs (AMD EPYC).", "r²SCAN single point (4 atoms, 16×16×16 k-mesh, spin-polarised): 56 s on 4 vCPUs (AMD EPYC).", "Together these used 38 vCPU-minutes."]}}